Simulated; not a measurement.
{"formula": "Ti2S3", "space_group": "P-31c", "property": "relaxed structure and formation energy", "method": {"name": "r²SCAN", "program": "dft", "known_error": "On compounds other than oxides and halides in our tests, it missed measured formation enthalpies by 0.06 eV per atom and volumes by 1.6% on average. Its competing phases and elements may have used any of our builds. Put on one zero, their energies agreed within 0.13 meV per atom in nine of ten, but about one magnetic run in fifty ended in another state."}, "notes": ["A learned potential took the relaxation's first steps, and DFT finished it. No distortion of lower symmetry was looked for, except any that an order of spins or orbitals brings, so the crystal may be unstable against one.", "The hull is built from a list of measured and predicted phases of these elements, in the same method. Most of those were relaxed by a learned potential and then loosely by DFT, which in a few left the potential's cell as it was.", "In our tests the cohesive energies of 22 transition metals missed by 0.4 eV per atom on average, and a compound carries its elements' errors in proportion.", "The states at the Fermi level are averaged over about 0.1 eV.", "A label such as Ti1 counts that element's sites, in the structure's order.", "The formation energy is relative to ω-Ti (lower in r²SCAN than its usual form) and orthorhombic S₈."], "caution": "Some of these results are doubtful; see the notes after them.", "values": {"formation_energy_eV_per_atom": -1.623, "energy_above_hull_meV_per_atom": 18, "cohesive_energy_eV_per_atom": 5.27, "band_gap_eV": 0.0, "states_at_fermi_level_per_eV_per_atom": 0.6, "unenhanced_sommerfeld_coefficient_mJ_per_K2_per_mol_of_atoms": 1.41, "density_g_per_cm3": 3.6, "volume_Å3_per_atom": 17.69, "magnetic_order": "none", "list_of_orders": [{"order": "parallel spins (0.3 μB on Ti)", "energy_meV_per_magnetic_atom": -5.3}, {"order": "no moments", "energy_meV_per_magnetic_atom": 0}], "dimensions_of_bonding": 3, "is_polar": false, "nearest_neighbours_Å": {"Ti–S": 2.45}, "neighbours": {"Ti1": "6 S at 2.45 Å [TiS₆ octahedron]", "Ti2": "6 S at 2.45 Å and 2 Ti at 2.88 Å [TiS₆ octahedron]", "Ti3": "6 S (3 at 2.45 and 3 at 2.47 Å) and 1 Ti at 2.88 Å [TiS₆ octahedron]", "S": "4 Ti (3 at 2.45 and 1 at 2.47 Å)"}, "lowest_mixture_of_other_formulas": [{"formula": "Ti5S8", "space_group": "C2/m", "share_of_atoms": 0.65, "formation_energy_eV_per_atom": -1.606, "structure_is_from": "the Materials Project"}, {"formula": "Ti3S4", "space_group": "P6_3/m", "share_of_atoms": 0.35, "formation_energy_eV_per_atom": -1.663, "structure_is_by_analogy": true}], "energy_above_that_mixture_meV_per_atom": 3}, "measured": ["Measured on Ti2S3 (hexagonal): density 3.56 g/cm³.", "Measured on Ti2S3 (hexagonal): density 3.71 g/cm³ (theoretical density).", "Measured on Ti2S3 (phase not stated): density 3.673 g/cm³ (298 K)."], "structure": {"cell": {"a": 5.947, "c": 11.547}, "sites": [["Ti", "2b", 0, 0, 0], ["Ti", "2c", "1/3", "2/3", 0.25], ["Ti", "4f", "1/3", "2/3", 0.4993], ["S", "12i", 0.0005, 0.3314, 0.1255]], "relaxed_in": "r²SCAN", "before_relaxation": {"source": "a guess, made by putting other elements into another crystal's structure, and relaxing or resizing it with learned potentials", "space_group": "P-31c", "cell": {"a": 5.93, "c": 11.683}, "sites": [["Ti", "2b", 0, 0, 0], ["Ti", "2c", "1/3", "2/3", 0.25], ["Ti", "4f", "1/3", "2/3", 0.5007], ["S", "12i", 0.0033, 0.3336, 0.1246]]}}, "notes_on_the_results": {"notes": ["Through its 6 S, Ti1 shares edges with 6 Ti, and corners with 6 Ti (Ti–S–Ti 133°). Through its 6 S, Ti2 shares faces with 2 Ti, and corners with 12 Ti (Ti–S–Ti 132 to 133°). Through its 6 S, Ti3 shares a face with 1 Ti, edges with 6 Ti, and corners with 3 Ti (Ti–S–Ti 132°).", "The crystal lies 18 meV per atom above another structure of this formula, one built by analogy with a form of Hf₂Se₃, in space group Cc. That structure has a formation energy of −1.641 eV per atom and 17.5 Å³ per atom, and is listed with 20 atoms in its primitive cell. On its own mesh of k-points, that structure's gap is zero in r²SCAN (a full calculation may find another magnetic order, and a gap that differs by about 1 eV).", "The relaxed crystal is itself among the listed phases, one built by analogy with a form of Ti₂Se₃.", "This is the lowest state found from eight collinear starts. The list's distances and energies, per magnetic atom, are from rougher runs with fewer k-points, on the structure relaxed from parallel spins. With the two compared states relaxed and with the full k-points, the lowest of them loses its moments. The atoms that count as magnetic here are 1/4 of the Ti."]}, "run_times": {"relaxation_and_ground_state": ["The learned potential PET-MAD, first guess at the structure, which DFT may not use (20 atoms): 12 s on 4 vCPUs (AMD EPYC).", "r²SCAN single point (20 atoms, 32 k-points, spin-polarised): 17 s on 4 vCPUs (AMD EPYC).", "r²SCAN single point, 16 runs: from 5 s (20 atoms, 196 k-points, light settings) to 93 s (40 atoms, 192 k-points, spin-polarised) on 16 vCPUs (AMD EPYC), summing to 8.7 min.", "r²SCAN relaxation, 3 runs (20 atoms, 150 k-points): from 15 s (6 steps) to 18 s (spin-polarised, 3 steps) on 16 vCPUs (AMD EPYC), summing to 50 s.", "r²SCAN single point (20 atoms, 196 k-points, spin-polarised, light settings): 48 s on 16 vCPUs (AMD EPYC).", "r²SCAN single point with band energies (20 atoms, 196 k-points, bands at 98 k-points): 16 s on 16 vCPUs (AMD EPYC).", "Together these used 2.9 vCPU-hours."]}}